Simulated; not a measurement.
{"formula": "Ce2Ti2SiO9", "space_group": "C2/m", "property": "Bader charges", "method": {"name": "r²SCAN+U (U = 1 eV on Ce and 1.4 eV on Ti), with Bader's analysis of the density", "program": "our DFT code", "known_error": "In our tests on over 100 crystals, our DFT code's and VASP's mean charges of an element differed by 0.01 e in the median, and by about 0.3 e at most, in perchlorates, where our DFT code's match a calculation with all the electrons."}, "notes": ["Sites are numbered by element in the order of the structure's list, and are given only where an element's atoms differ by 0.05 e or more.", "A Bader charge is not an oxidation state: in a salt it's usually smaller, and in an alloy it also counts how the atoms share the space.", "Our own script averages the atoms' charges, and gives any maximum of the density on a bond between two like atoms of a non-metal or metalloid to those atoms.", "The remaining notes are on the crystal's structure and ground state.", "In our tests on UO₂, CeO₂ and CeF₃, the gap in r²SCAN+U was about 1 to 3 eV too narrow (against the measured gaps in Chen and Kaltsoyannis, J. Phys. Chem. C 126, 11426, 2022; Lukens et al., Chemical Science, 2023; and Itoh et al., Journal of Luminescence, 2009).", "r²SCAN+U can choose the wrong magnetic order, or give one to a crystal that really has none."], "caution": "The crystal's structure or ground state is in some doubt; see the notes after the results.", "values": {"mean_charges_e": {"Ce": 2.23, "Ti": 2.38, "Si": 3.31, "O": -1.39}, "charges_of_unlike_sites_e": {"O1": -1.32, "O2": -1.21, "O3": -1.57, "O4": -1.58, "O5": -1.26, "O6": -1.52, "O7": -1.27}, "mean_basin_volumes_Å3": {"Ce": 17.6, "Ti": 6.8, "Si": 2.7, "O": 13.4}}, "structure": {"cell": {"a": 16.933, "b": 5.741, "c": 7.61, "beta": 111.17}, "sites": [["Ce", "4i", 0.1045, 0, 0.6929], ["Ce", "4i", 0.2102, 0, 0.3031], ["Ti", "4g", 0, 0.2422, 0], ["Ti", "4i", 0.4172, 0, 0.549], ["Si", "4i", 0.3371, 0, 0.0205], ["O", "4h", 0, 0.2759, 0.5], ["O", "4i", 0.0236, 0, 0.1796], ["O", "4i", 0.2427, 0, 0.8722], ["O", "4i", 0.3466, 0, 0.2391], ["O", "4i", 0.473, 0, 0.8137], ["O", "8j", 0.1183, 0.2576, 0.0154], ["O", "8j", 0.1614, 0.2586, 0.4816]], "relaxed_in": "r²SCAN+U (U = 1 eV on Ce and 1.4 eV on Ti)", "starting_structure": "a calculated one from the Materials Project"}, "ground_state": {"method": "r²SCAN+U", "program": "our DFT code", "energy_above_hull_meV_per_atom": 1, "magnetic_order": "antiferromagnetic", "kind_of_order_is_decided_in_this_method": false}, "notes_on_the_results": {"notes": ["The remaining notes are on the crystal's structure and ground state.", "The magnetic order is undecided, since the lowest states are too close to rank with confidence."]}, "run_times": {"this_property": ["Our DFT code, r²SCAN+U single point with Bader charges (28 atoms, 120 k-points, spin-polarised): 2.5 min on 16 vCPUs (AMD EPYC)."]}}